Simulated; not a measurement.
{"formula": "TlZnSbSe3", "space_group": "P2_1/m", "property": "Bader charges", "method": {"name": "r²SCAN+rVV10, with Bader's analysis of the density", "program": "our DFT code", "known_error": "In our tests on over 100 crystals, our DFT code's and VASP's mean charges of an element differed by 0.01 e in the median, and by about 0.3 e at most, in perchlorates, where our DFT code's match a calculation with all the electrons."}, "notes": ["Sites are numbered by element in the order of the structure's list, and are given only where an element's atoms differ by 0.05 e or more.", "A Bader charge is not an oxidation state: in a salt it's usually smaller, and in an alloy it also counts how the atoms share the space.", "Our own script averages the atoms' charges, and gives any maximum of the density on a bond between two like atoms of a non-metal or metalloid to those atoms.", "The values leave out spin–orbit coupling.", "The remaining notes are on the crystal's structure and ground state.", "Without spin–orbit coupling, a narrow gap in r²SCAN+rVV10 of a compound of Sb, Te, Hg or Tl can be too wide as well as too narrow.", "With spin–orbit coupling a gap in r²SCAN+rVV10 is usually too narrow, so it needn't be nearer the real one than the gap without."], "values": {"mean_charges_e": {"Tl": 0.59, "Zn": 0.77, "Sb": 1.04, "Se": -0.8}, "charges_of_unlike_sites_e": {"Se1": -0.79, "Se2": -0.74, "Se3": -0.87}, "mean_basin_volumes_Å3": {"Tl": 29.9, "Zn": 13.8, "Sb": 22.5, "Se": 32.2}}, "structure": {"cell": {"a": 8.933, "b": 4.094, "c": 9.462, "beta": 103.42}, "sites": [["Tl", "2e", 0.1882, 0.25, 0.2309], ["Zn", "2e", 0.0845, 0.25, 0.6055], ["Sb", "2e", 0.6659, 0.25, 0.1295], ["Se", "2e", 0.1157, 0.25, 0.8719], ["Se", "2e", 0.5641, 0.25, 0.8444], ["Se", "2e", 0.8024, 0.25, 0.4791]], "relaxed_in": "r²SCAN+rVV10", "starting_structure": "a calculated one from the Alexandria database"}, "ground_state": {"method": "r²SCAN+rVV10", "program": "our DFT code", "energy_above_hull_meV_per_atom": 49, "magnetic_order": "none"}, "notes_on_the_results": {"notes": ["The basins leave out 3% of the cell, where the density is under 0.001 electrons per bohr³."]}, "run_times": {"this_property": ["Our DFT code, r²SCAN+rVV10 single point with Bader charges (12 atoms, 120 k-points): 16 s on 16 vCPUs (Intel Xeon)."]}}